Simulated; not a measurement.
{"formula": "UOS", "space_group": "P4/nmm", "property": "magnetic ground state among collinear orders", "method": {"name": "r²SCAN", "program": "dft", "known_error": "On compounds of Ce, Yb and the actinides in our tests, it told rightly whether a magnet has a net moment or is an antiferromagnet in 29 of 41, and gave moments to 30 of 43 that have no magnetic order."}, "notes": ["The moments are spins alone, and a site's is that within a sphere whose radius is about 0.4 of its atom's shortest bond.", "The values with spin–orbit coupling rest on a further run, with no atom moved and the spins started along c. All the others leave it out.", "The polarisation is averaged over about 0.1 eV.", "A partly filled 5f shell has several states in r²SCAN, and a calculation can end in one that is up to 0.1 eV per atom above the lowest, with another gap and another ranking of the magnetic orders.", "The moments on uranium are the spins alone, without the orbital moment, which opposes the spin and is usually as large or larger. The real moments on uranium, and their order, may be quite different, or they may vanish.", "Without a U, r²SCAN can turn an insulating oxide or halide with moments into a metal.", "r²SCAN can give a metal moments that are too large, or that the real one lacks, and can choose the wrong order."], "caution": "Some of these results are doubtful; see the notes after them.", "values": {"magnetic_order": "ferromagnetic", "kind_of_order_is_decided_in_this_method": false, "net_moment_μB_per_formula_unit": 2.0, "magnetisation_T": 0.47, "site_moments_μB": {"U": 1.73, "S": -0.06}, "spin_polarisation_at_fermi_level_percent": 100, "whole_band_gap_of_the_insulating_spin_eV": 1.28, "with_spin_orbit": {"sizes_of_spin_moments_μB": {"U": 1.59}, "net_spin_moment_μB_per_formula_unit": 1.88}, "without_it_on_the_same_k_points": {"sizes_of_spin_moments_μB": {"U": 1.73}, "net_spin_moment_μB_per_formula_unit": 2.0}, "list_of_orders_from_another_structure_or_filling": [{"order": "spins opposed in half of the U–U pairs at 3.80 Å, half at 4.89 Å, half at 5.47 Å and half at 6.69 Å", "energy_meV_per_magnetic_atom": -68}, {"order": "parallel spins", "energy_meV_per_magnetic_atom": 0}, {"order": "spins opposed in half of the U–U pairs at 3.80 Å, half at 4.89 Å, none at 5.47 Å and none at 6.69 Å", "energy_meV_per_magnetic_atom": 3.2}, {"order": "spins opposed in none of the U–U pairs at 3.80 Å, all at 4.89 Å, none at 5.47 Å and all at 6.69 Å", "energy_meV_per_magnetic_atom": 8.3}, {"order": "spins opposed in all of the U–U pairs at 3.80 Å, none at 4.89 Å, none at 5.47 Å and all at 6.69 Å", "energy_meV_per_magnetic_atom": 9.6}]}, "measured": ["The measured magnetic order is antiferromagnetic, at low temperature (quoted by Zygmunt and Czopnik, Physica Status Solidi (a), 1973).", "The measured ordered moment of its U atoms is 1.9 ± 0.1 μB, at liquid-helium temperature, by neutron diffraction (Ballestracci et al., Journal of Applied Physics, 1963). In U the orbital moment opposes the spin and is often the larger, so the measured moment can't be compared with a calculated spin, and any nearness of the two is chance.", "A real order can be non-collinear, or repeat over a longer distance than any of the few arrangements that are calculated.", "An ordered moment that is measured by neutrons includes the orbital part, and in an antiferromagnet is lowered by zero-point fluctuations of the spins, while a calculated one is the spin within a sphere.", "Measured: ordered moment 1.9 μB (for U, neutron diffraction).", "Measured: ordered moment 1.9 μB (for U, 4.2 K)."], "structure": {"origin_choice": 2, "cell": {"a": 3.842, "c": 6.761}, "sites": [["U", "2c", 0.25, 0.25, 0.1996], ["O", "2a", 0.75, 0.25, 0], ["S", "2c", 0.25, 0.25, 0.6381]], "relaxed_in": "r²SCAN", "starting_structure": "a measured one from the Crystallography Open Database"}, "ground_state": {"method": "r²SCAN", "program": "dft", "energy_above_hull_meV_per_atom": 0}, "notes_on_the_results": {"notes": ["By their coarse meshes of k-points, the list's energies can be several meV off.", "The magnetic order is undecided, since the lowest states are too close to rank with confidence. One of them has opposed spins and no net moment, and the values are for another.", "This is the lowest state found from ten collinear starts. The list's distances and energies, per U, are from rougher runs with fewer k-points, on the structure to which parallel spins first relaxed. With the full k-points, the best other state lies 2.2 meV per U higher. The best other state turns over less often than the simplest orders do, as with two layers up and two down. Against parallel spins, one of the simplest lies at +83 meV per U with the full k-points, and any that had only a rougher run may lie lower. The gap depends on the order: in r²SCAN and on the same k-points, another state, with opposed spins and no net moment, has a gap of 0.27 eV. Relaxing the crystal in its magnetic order failed or led to another order, so its structure is not its own minimum. The list leaves out further states, from +13.1 up.", "Parallel spins gain 81 meV per U by a distortion that changes the crystal's symmetry, to which an opposed order led, and the comparison allows for that. Much of that gain may come from another filling of the f orbitals, and not from the atoms' moves.", "The list is from before parallel spins gained 81 meV per U, so its differences hold much of that gain, and aren't couplings of the spins.", "It is a half-metal, with its gap in the minority spin. r²SCAN puts the filled 5f levels of uranium too high and the empty ones too low, which can close a gap, and then makes its magnetic order and spin polarisation unreliable.", "Spin–orbit coupling takes the ground state's density of states at the Fermi level from 0.03 to 0.49 per eV per atom."]}}